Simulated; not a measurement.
{"series": "Wet etching of Si(OH)₃–OAl(OH)₂(H₂O), with 3 further water molecules", "what_changes": "the etchant", "about": "These values are gathered from the members' own records, and the series may have further members that aren't given here. A pair of members is compared in the methods that have both. The methods disagree on it if two put it in opposite orders, each by more than any stated margin, and it's otherwise too close to tell if one is within that margin. Signs are counted likewise. A percentage is null where the mean size is within the margin. Agreement between methods doesn't show that they're right.", "quantities": [{"quantity": "the free-energy barrier at 25 °C, in kJ/mol, as the largest rise from the separate reactants, their complex or an intermediate", "methods_and_checks": ["Each cluster is a free molecule, whose name gives the bond that breaks after a dash, or as atoms 1 and 2 of its SMILES, and one step's rate isn't a film's etch rate. The functionals' values are def2-TZVPD single points by PySCF 2.15.1, in SMD water unless another continuum is named, on B3LYP-D4's structures, which a learned potential proposed, and with B3LYP-D4's vibrations. Any CCSD(T) is Psi4 1.11's DLPNO, with MP2's correction to the basis limit and ωB97M-V's solvation. The separate reactants are the cluster alone, and the etchant with its waters, each at 1 mol/L but for water, which is pure. Every method's barrier is along the path whose top is the lowest found by ωB97M-V, though it may start from a minimum beside that path, and every method's highest free energy is on that same path, which needn't be the lowest by the other methods. These calculations missed their check against measurements. ωB97M-V's barriers are 13 kJ/mol (17%) off on average for molecules in water, and order 49 of 53 clearly different pairs rightly, but its differences are about as far off as the measured ones are large. Against films' etch rates it's 27 kJ/mol (30%) off for Si, Ge and their compounds, and 44 (54%) too low for metals' oxides. It orders only 24 of 35 clear pairs of films rightly, and wrongly makes nitride faster than silica in dilute HF, and Ge slower than Si in H₂O₂.", "A metal starts with at most four neighbours here, fewer than it has in many solids, and so may react far more easily than its film. Its levels include its uptake of water, which is taken to be fast, so they aren't like for like with a nonmetal's. It can take up only the case's own few waters, which it shares with any second metal, so it may still have too few.", {"for": ["OH⁻", "H₃O⁺ (hydrolysis)", "water, helped by H₃PO₄"], "about": "Water's own path also runs in such a bath, so a barrier above water's doesn't mean that this etchant slows the step."}, {"for": ["HF with H₃O⁺"], "about": "The etchant's parts start together, and the cost of bringing them together from a dilute bath is left out."}], "members": [{"member": "water", "note": "Associative.", "ωB97M-V": 70.8, "PBE0-D3(BJ)": 79.8, "r²SCAN-D4": 73.8, "LC-ωPBE-D3(BJ)": 74.0, "ωB97M-V in C-PCM": 76.5}, {"member": "OH⁻", "note": "Associative.", "ωB97M-V": 113.1, "PBE0-D3(BJ)": 113.8, "r²SCAN-D4": 107.3, "LC-ωPBE-D3(BJ)": 109.5, "ωB97M-V in C-PCM": 120.3}, {"member": "H₃O⁺ (hydrolysis)", "note": "Associative.", "ωB97M-V": 72.8, "PBE0-D3(BJ)": 70.6, "r²SCAN-D4": 65.2, "LC-ωPBE-D3(BJ)": 68.5, "ωB97M-V in C-PCM": 81.3}, {"member": "HF", "note": "Associative.", "ωB97M-V": 44.0, "PBE0-D3(BJ)": 54.0, "r²SCAN-D4": 41.4, "LC-ωPBE-D3(BJ)": 45.9, "ωB97M-V in C-PCM": 52.6}, {"member": "F⁻", "note": "Associative.", "ωB97M-V": 63.9, "PBE0-D3(BJ)": 75.2, "LC-ωPBE-D3(BJ)": 69.1, "ωB97M-V in C-PCM": 67.4}, {"member": "HF₂⁻", "note": "Associative.", "ωB97M-V": 62.5, "PBE0-D3(BJ)": 54.2, "r²SCAN-D4": 54.3, "LC-ωPBE-D3(BJ)": 58.5, "ωB97M-V in C-PCM": 56.4}, {"member": "HF with H₃O⁺", "note": "Associative. Its zero leaves out the coming together of HF and H₃O⁺ from a dilute bath, whose free energy is +21 kJ/mol by ωB97M-V at 1 mol/L, from three waters round each.", "ωB97M-V": 58.6, "PBE0-D3(BJ)": 55.6, "r²SCAN-D4": 50.8, "LC-ωPBE-D3(BJ)": 54.8, "ωB97M-V in C-PCM": 57.0}, {"member": "H₃PO₄", "note": "Associative.", "ωB97M-V": 62.0, "PBE0-D3(BJ)": 61.6, "r²SCAN-D4": 66.2, "LC-ωPBE-D3(BJ)": 64.5, "ωB97M-V in C-PCM": 48.8}, {"member": "water, helped by H₃PO₄", "note": "Associative.", "ωB97M-V": 84.0, "PBE0-D3(BJ)": 70.6, "r²SCAN-D4": 78.0, "LC-ωPBE-D3(BJ)": 80.3}]}, {"quantity": "the path's highest free energy above the separate reactants at 25 °C, in kJ/mol", "methods_and_checks": ["Each cluster is a free molecule, whose name gives the bond that breaks after a dash, or as atoms 1 and 2 of its SMILES, and one step's rate isn't a film's etch rate. The functionals' values are def2-TZVPD single points by PySCF 2.15.1, in SMD water unless another continuum is named, on B3LYP-D4's structures, which a learned potential proposed, and with B3LYP-D4's vibrations. Any CCSD(T) is Psi4 1.11's DLPNO, with MP2's correction to the basis limit and ωB97M-V's solvation. The separate reactants are the cluster alone, and the etchant with its waters, each at 1 mol/L but for water, which is pure. Every method's barrier is along the path whose top is the lowest found by ωB97M-V, though it may start from a minimum beside that path, and every method's highest free energy is on that same path, which needn't be the lowest by the other methods. These calculations missed their check against measurements. ωB97M-V's barriers are 13 kJ/mol (17%) off on average for molecules in water, and order 49 of 53 clearly different pairs rightly, but its differences are about as far off as the measured ones are large. Against films' etch rates it's 27 kJ/mol (30%) off for Si, Ge and their compounds, and 44 (54%) too low for metals' oxides. It orders only 24 of 35 clear pairs of films rightly, and wrongly makes nitride faster than silica in dilute HF, and Ge slower than Si in H₂O₂.", "A metal starts with at most four neighbours here, fewer than it has in many solids, and so may react far more easily than its film. Its levels include its uptake of water, which is taken to be fast, so they aren't like for like with a nonmetal's. It can take up only the case's own few waters, which it shares with any second metal, so it may still have too few.", {"for": ["OH⁻", "H₃O⁺ (hydrolysis)", "water, helped by H₃PO₄"], "about": "Water's own path also runs in such a bath, so a barrier above water's doesn't mean that this etchant slows the step."}, {"for": ["HF with H₃O⁺"], "about": "The etchant's parts start together, and the cost of bringing them together from a dilute bath is left out."}], "members": [{"member": "water", "ωB97M-V": 53.3, "PBE0-D3(BJ)": 53.4, "r²SCAN-D4": 45.0, "LC-ωPBE-D3(BJ)": 56.6, "ωB97M-V in C-PCM": 56.2}, {"member": "OH⁻", "ωB97M-V": 37.9, "PBE0-D3(BJ)": 35.6, "r²SCAN-D4": 26.0, "LC-ωPBE-D3(BJ)": 40.3, "ωB97M-V in C-PCM": 27.7}, {"member": "H₃O⁺ (hydrolysis)", "ωB97M-V": 44.8, "PBE0-D3(BJ)": 52.3, "r²SCAN-D4": 37.4, "LC-ωPBE-D3(BJ)": 46.9, "ωB97M-V in C-PCM": 39.3}, {"member": "HF", "ωB97M-V": 28.0, "PBE0-D3(BJ)": 28.4, "r²SCAN-D4": 15.2, "LC-ωPBE-D3(BJ)": 27.7, "ωB97M-V in C-PCM": 32.3}, {"member": "F⁻", "ωB97M-V": 48.0, "PBE0-D3(BJ)": 51.2, "LC-ωPBE-D3(BJ)": 56.6, "ωB97M-V in C-PCM": 40.7}, {"member": "HF₂⁻", "ωB97M-V": 47.5, "PBE0-D3(BJ)": 34.2, "r²SCAN-D4": 19.7, "LC-ωPBE-D3(BJ)": 46.0, "ωB97M-V in C-PCM": 37.2}, {"member": "HF with H₃O⁺", "ωB97M-V": -10.5, "PBE0-D3(BJ)": -1.3, "r²SCAN-D4": -17.0, "LC-ωPBE-D3(BJ)": -9.3, "ωB97M-V in C-PCM": -18.2}, {"member": "H₃PO₄", "ωB97M-V": 38.4, "PBE0-D3(BJ)": 39.0, "r²SCAN-D4": 29.8, "LC-ωPBE-D3(BJ)": 39.0, "ωB97M-V in C-PCM": 35.9}, {"member": "water, helped by H₃PO₄", "ωB97M-V": 54.7, "PBE0-D3(BJ)": 43.4, "r²SCAN-D4": 36.8, "LC-ωPBE-D3(BJ)": 48.5}]}, {"quantity": "the free energy of the whole reaction with the neutral reagent, between separate molecules with no explicit water at 25 °C, in kJ/mol", "methods_and_checks": ["Each cluster is a free molecule, whose name gives the bond that breaks after a dash, or as atoms 1 and 2 of its SMILES, and one step's rate isn't a film's etch rate. The functionals' values are def2-TZVPD single points by PySCF 2.15.1, in SMD water unless another continuum is named, on B3LYP-D4's structures, which a learned potential proposed, and with B3LYP-D4's vibrations. Any CCSD(T) is Psi4 1.11's DLPNO, with MP2's correction to the basis limit and ωB97M-V's solvation. The separate reactants are the cluster alone, and the etchant with its waters, each at 1 mol/L but for water, which is pure.", "Against eight measured equilibria, ωB97M-V's net reactions are 28 kJ/mol (109%) too favourable for the four in which HF replaces a borate's OH, and 6 (47%) off on average for the rest.", {"for": ["HF"], "about": "Against the NBS tables (Wagman et al., J. Phys. Chem. Ref. Data 11, Suppl. 2, 1982), ωB97M-V in SMD hydrates a lone HF 14 kJ/mol (43%) too weakly, and a water 4 kJ/mol (16%) too strongly, which by itself makes the side with HF too high."}], "members": [{"member": "water", "ωB97M-V": 16.0, "PBE0-D3(BJ)": 18.4, "r²SCAN-D4": 17.6, "LC-ωPBE-D3(BJ)": 17.9, "CCSD(T)": 17.4, "ωB97M-V in C-PCM": 22.9}, {"member": "HF", "ωB97M-V": -18.2, "PBE0-D3(BJ)": -14.5, "r²SCAN-D4": -18.6, "LC-ωPBE-D3(BJ)": -15.2, "CCSD(T)": -17.7, "ωB97M-V in C-PCM": -8.9}, {"member": "H₃PO₄", "ωB97M-V": 23.4, "PBE0-D3(BJ)": 25.3, "r²SCAN-D4": 26.0, "LC-ωPBE-D3(BJ)": 23.5, "CCSD(T)": 23.1, "ωB97M-V in C-PCM": 28.5}], "agreement": {"margin": 4.0, "all methods": {"on_each_member's_sign": {"agree": 3, "disagree": 0}, "on_each_pair's_order": {"agree": 3, "disagree": 0}}, "PBE0-D3(BJ) against ωB97M-V": {"on_each_member's_sign": {"agree": 3, "disagree": 0}, "on_each_pair's_order": {"agree": 3, "disagree": 0}, "mean_difference": 2.67, "mean_absolute_difference_as_percent_of_the_mean_size": 13.9, "mean_absolute_difference_in_changes_between_members_as_percent_of_their_mean_size": 4.3}, "r²SCAN-D4 against ωB97M-V": {"on_each_member's_sign": {"agree": 3, "disagree": 0}, "on_each_pair's_order": {"agree": 3, "disagree": 0}, "mean_difference": 1.27, "mean_absolute_difference_as_percent_of_the_mean_size": 8.0, "mean_absolute_difference_in_changes_between_members_as_percent_of_their_mean_size": 7.2}, "LC-ωPBE-D3(BJ) against ωB97M-V": {"on_each_member's_sign": {"agree": 3, "disagree": 0}, "on_each_pair's_order": {"agree": 3, "disagree": 0}, "mean_difference": 1.67, "mean_absolute_difference_as_percent_of_the_mean_size": 8.7, "mean_absolute_difference_in_changes_between_members_as_percent_of_their_mean_size": 7.0}, "CCSD(T) against ωB97M-V": {"on_each_member's_sign": {"agree": 3, "disagree": 0}, "on_each_pair's_order": {"agree": 3, "disagree": 0}, "mean_difference": 0.533, "mean_absolute_difference_as_percent_of_the_mean_size": 3.8, "mean_absolute_difference_in_changes_between_members_as_percent_of_their_mean_size": 4.1}, "ωB97M-V in C-PCM against ωB97M-V": {"on_each_member's_sign": {"agree": 3, "disagree": 0}, "on_each_pair's_order": {"agree": 3, "disagree": 0}, "mean_difference": 7.1, "mean_absolute_difference_as_percent_of_the_mean_size": 37.0, "mean_absolute_difference_in_changes_between_members_as_percent_of_their_mean_size": 10.1}}}]}